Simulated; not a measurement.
{"formula": "AgGa3(BO3)4", "space_group": "R32", "property": "magnetic ground state among collinear orders", "method": {"name": "r²SCAN", "program": "dft", "known_error": "On oxides and halides that come out as metals without a U in our tests, it told rightly whether a magnet has a net moment or is an antiferromagnet in 25 of 44, and gave moments to 32 of 38 that have no magnetic order. Its competing phases and elements may have used any of our builds. Put on one zero, their energies agreed within 0.13 meV per atom in nine of ten, but about one magnetic run in fifty ended in another state."}, "notes": ["The moments are spins alone, and a site's is that within a sphere whose radius is about 0.4 of its atom's shortest bond.", "A label such as O3 counts that element's sites, in the structure's order.", "Without a U, r²SCAN can turn an insulating oxide or halide with moments into a metal.", "r²SCAN can give a metal moments that are too large, or that the real one lacks, and can choose the wrong order."], "caution": "Some of these results are doubtful; see the notes after them.", "structure": {"cell": {"a": 9.453, "c": 7.402}, "sites": [["Ag", "3a", 0, 0, 0], ["Ga", "9d", 0.5539, 0, 0], ["B", "3b", 0, 0, 0.5], ["B", "9e", 0.4479, 0, 0.5], ["O", "9e", 0.592, 0, 0.5], ["O", "9e", 0.8547, 0, 0.5], ["O", "18f", 0.0293, 0.2175, 0.182]], "relaxed_in": "r²SCAN", "starting_structure": "a calculated one from the Alexandria database"}, "values": {"magnetic_order": "ferromagnetic", "kind_of_order_is_decided_in_this_method": true, "net_moment_μB_per_formula_unit": 2.0, "magnetisation_T": 0.12, "site_moments_μB": {"Ag": 0.52, "O3": 0.15}, "spin_polarisation_at_fermi_level_percent": -100, "whole_band_gap_of_the_insulating_spin_eV": 5.08, "list_of_orders": [{"order": "parallel spins", "energy_meV_per_magnetic_atom": 0}, {"order": "spins opposed in 1/6 of the Ag–Ag pairs at 5.99 Å", "energy_meV_per_magnetic_atom": 12.7}, {"order": "spins opposed in 1/3 of the Ag–Ag pairs at 5.99 Å", "energy_meV_per_magnetic_atom": 21}, {"order": "spins opposed in 2/3 of the Ag–Ag pairs at 5.99 Å", "energy_meV_per_magnetic_atom": 27}, {"order": "spins opposed in all of the Ag–Ag pairs at 5.99 Å", "energy_meV_per_magnetic_atom": 40}]}, "ground_state": {"method": "r²SCAN", "program": "dft", "energy_above_hull_meV_per_atom": 86}, "notes_on_the_results": {"notes": ["By their coarse meshes of k-points, the list's energies can be several meV off.", "The polarisation is averaged over about 0.1 eV, and is negative since it favours the minority spin.", "This is the lowest state found from nine collinear starts. The list's distances and energies, per Ag, are from rougher runs with fewer k-points, on the structure relaxed from parallel spins. An order that turns over less often, as with two layers up and two down, or unevenly, as with one spin in four, lies closer to parallel spins, at +12.7 meV per Ag in the rougher runs, but isn't counted as the best other state. The list leaves out further states, from +32 up.", "It is a half-metal, with its gap in the majority spin."]}}